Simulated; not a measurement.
{"material": "4 layers of InSe, stacked as AbbA BccB AbbA BccB, in a vertical field", "series": ["4 layers of InSe, stacked as AbbA BccB AbbA BccB: the vertical field changes"], "method": "Plane-wave PAW DFT in VASP, for free-standing layers, in r²SCAN+rVV10, rev-vdW-DF2 and LDA at 380 eV and 9×9 k-points. Each method's structures were relaxed with no field or carriers, and their atoms are held, so only the electrons respond. A uniform field is applied across the layers, with a dipole correction. The stated field is the one in the vacuum, which is D/ε₀, and is positive upward. HSE06 gives single points on the r²SCAN+rVV10 structures, at 350 eV and 6×6 k-points. Levels are generalised Kohn–Sham ones, on the mesh and the lines of symmetry, or for HSE06 on its mesh and at the main method's edges and valleys. There is no spin or spin–orbit coupling. Each layer's type of structure is assumed, and it may never have been made in that form. The FFT grids are set by hand, so that compared runs share them, and VASP warns wherever one is under its accurate size.", "definitions": "A stacking's letters are its planes' sites from the bottom, with capitals for the anions and a space between layers. The potential's step is the electrostatic potential in the vacuum above less that below, and so is positive where the dipole points up. Here the applied field's own drop is taken out, so the step has the layers' own dipole and the induced one. The screened thickness is the step's slope against the field, which for a uniform slab is its thickness times 1 − 1/ε. A gap is null where it wasn't calculated, or where the vacuum's own levels come near the conduction edge. Each list runs over the stated points.", "known_errors": ["The response to a field wasn't checked against measurements. With no field, r²SCAN+rVV10's steps are 10% off measured ones in bilayers and 20% in thicker stacks, for BN and dichalcogenides. It puts MoS₂'s above those of WS₂, MoSe₂ and WSe₂, where the one study of all four puts it lowest.", "With the atoms held, the lattice's own response is missing.", "Band edges and gaps weren't checked against measurements. These methods' gaps, HSE06's included, are usually under a free layer's quasiparticle gap."], "doubts": ["Some of these results are doubtful; see the notes after them."], "fields_V_per_nm": [-2, -1, -0.4, 0, 0.4, 1, 2], "stack": {"potential's_step_mV": {"r²SCAN+rVV10": [null, -2888.0, -1156.2, -0.9, 1154.3, 2886.3, 5777.1], "rev-vdW-DF2": [-6021.0, -3009.8, -1208.8, -7.7, 1193.4, 2995.8, 6004.7], "LDA": [-5881.1, -2945.0, -1185.5, -12.6, 1160.5, 2920.0, 5856.5], "HSE06": [null, null, null, 0.3, null, null, 5728.5]}, "screened_thickness_A": {"rev-vdW-DF2": 30.06, "LDA": 29.34}, "gap_eV": {"r²SCAN+rVV10": [null, 1.103, 1.162, 1.173, 1.16, 1.1, 0.922], "rev-vdW-DF2": [0.493, 0.568, 0.591, 0.595, 0.59, 0.567, 0.494], "LDA": [0.585, 0.648, 0.666, 0.67, 0.665, 0.646, 0.584], "HSE06": [null, null, null, 1.506, null, null, 1.226]}}, "r²SCAN+rVV10_structure_of_the_stack": {"cell_A": [[3.4685, -2.0026, 0.0], [3.4685, 2.0026, 0.0], [0.0, 0.0, 45.0]], "fractional_positions": {"Se": "0.0000 0.0000 0.1583; 0.0000 0.0000 0.2771; 0.3333 0.3333 0.3465; 0.3333 0.3333 0.4653; 0.0000 0.0000 0.5346; 0.0000 0.0000 0.6535; 0.3333 0.3333 0.7229; 0.3333 0.3333 0.8418", "In": "0.3333 0.3333 0.1867; 0.3333 0.3333 0.2487; 0.6667 0.6667 0.3750; 0.6667 0.6667 0.4369; 0.3333 0.3333 0.5631; 0.3333 0.3333 0.6250; 0.6667 0.6667 0.7514; 0.6667 0.6667 0.8133"}}, "notes_on_the_results": {"doubts": ["No result for r²SCAN+rVV10, one point: VASP's electrons didn't converge.", "No result for HSE06, one point: VASP's electrons didn't converge."]}, "run_times": ["r²SCAN+rVV10 relaxation in VASP, 2 runs (4 atoms): 139 to 314 s each on 8 vCPUs (AMD EPYC, Intel Xeon).", "r²SCAN+rVV10 relaxation in VASP (16 atoms): 1,792 s on 16 vCPUs (AMD EPYC).", "single point and bands in VASP, with no result: 5,144 s on 32 vCPUs (AMD EPYC).", "r²SCAN+rVV10 single point and bands in a field in VASP, 5 runs (16 atoms): 703 to 4,202 s each on 32 vCPUs (AMD EPYC).", "r²SCAN+rVV10 single point and bands in VASP (16 atoms): 770 s on 32 vCPUs (AMD EPYC).", "rev-vdW-DF2 relaxation in VASP (4 atoms): 170 s on 8 vCPUs (AMD EPYC).", "rev-vdW-DF2 relaxation in VASP (16 atoms): 550 s on 16 vCPUs (AMD EPYC).", "rev-vdW-DF2 single point and bands in a field in VASP, 6 runs (16 atoms): 337 to 3,577 s each on 16 vCPUs (AMD EPYC, Intel Xeon).", "rev-vdW-DF2 single point and bands in VASP (16 atoms): 473 s on 16 vCPUs (AMD EPYC).", "LDA relaxation in VASP (4 atoms): 49 s on 8 vCPUs (AMD EPYC).", "LDA relaxation in VASP (16 atoms): 419 s on 16 vCPUs (Intel Xeon).", "LDA single point and bands in a field in VASP, 6 runs (16 atoms): 219 to 2,873 s each on 16 vCPUs (AMD EPYC, Intel Xeon).", "LDA single point and bands in VASP (16 atoms): 226 s on 16 vCPUs (Intel Xeon).", "HSE06-D3(BJ) single point in VASP, 2 runs (16 atoms): 2,069 to 2,726 s each on 32 vCPUs (AMD EPYC)."]}